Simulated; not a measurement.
{"formula": "YNiIrGe2", "space_group": "P4/nmm", "property": "Mössbauer parameters", "of": {"nucleus": "193Ir"}, "method": {"name": "r²SCAN", "program": "dft", "known_error": "These runs use's own PAW data, which differ from the ground state's."}, "notes": ["Spin–orbit coupling is left out, which can move the gradients at and beside Ir. In our tests it moved some heavy elements' by next to nothing, and Bi's in Bi₂Se₃ by over half."], "structure": {"origin_choice": 2, "cell": {"a": 4.119, "c": 9.731}, "sites": [["Y", "2c", 0.25, 0.25, 0.2578], ["Ni", "2c", 0.25, 0.25, 0.6207], ["Ir", "2a", 0.75, 0.25, 0], ["Ge", "2b", 0.75, 0.25, 0.5], ["Ge", "2c", 0.25, 0.25, 0.8583]], "relaxed_in": "r²SCAN", "starting_structure": "a guess, made by putting other elements into another crystal's structure, and relaxing or resizing it with learned potentials"}, "values": {"sites": {"Ir": {"isomer_shift_mm_per_s": -0.51, "quadrupole_splitting_mm_per_s": 1.31, "Vzz_1e21_V_per_m2": 8.48, "asymmetry": 0, "Vzz_axis": "along c"}}}, "ground_state": {"method": "r²SCAN", "program": "dft", "energy_above_hull_meV_per_atom": 0, "magnetic_order": "none"}, "notes_on_the_results": {"notes": ["The parameters are for atoms at rest. Velocities are for the γ ray of 73 keV. The splitting has the sign of eQVzz, for the ground level's tabulated quadrupole moment Q of +751 mb (Stone, IAEA, INDC(NDS)-0833, 2021).", "By Löwdin's projections in the DFT code, Ir's d orbitals hold 8.09 electrons, and dxy + dx²−y² − (dxz + dyz)/2 − dz² is −0.14, with z along the axis of Vzz. These counts move charge from anions to cations, so they compare only between sites with like neighbours, and to about 0.03 electron. A positive imbalance makes Vzz more positive, but uneven p orbitals, which aren't counted, often outweigh it.", "The isomer shift is against Ir metal, from the density at the nucleus by a straight line that is fitted to the measured shifts of 7 sites. So few sites make the known error itself unsure, and five of them are complex ions, which we calculated in salts of our own choice."]}, "run_times": {"this_property": ["r²SCAN single point with electric field gradients (10 atoms, 2,352 k-points): 56 s on 4 vCPUs (Intel Xeon).", "r²SCAN single point with electric field gradients on a coarser k-mesh as a check (10 atoms, 1,152 k-points): 27 s on 4 vCPUs (Intel Xeon).", "r²SCAN single point (10 atoms, 576 k-points): 26 s on 4 vCPUs (AMD EPYC).", "Together these used 7.3 vCPU-minutes."]}}